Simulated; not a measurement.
{"formula": "Ca3YRhO6", "space_group": "R-3c", "property": "band gap", "method": {"name": "HSE06, without phonons or spin–orbit coupling, but for the values that name the coupling", "program": "dft"}, "notes": ["If this gap lies between the filled and the empty d levels of Rh, excitations within that shell can absorb light far below it.", "HSE06's band edges were sought on its k-mesh, at points where the ground state's bands lie at or near their edges, and where its own levels pointed to a narrower gap. So a place that symmetry doesn't fix is usually taken from those bands, and is only rough.", "Coordinates of k are in the reciprocal axes of the conventional cell."], "structure": {"cell": {"a": 9.339, "c": 11.086}, "sites": [["Ca", "18e", 0.3682, 0, 0.25], ["Y", "6a", 0, 0, 0.25], ["Rh", "6b", 0, 0, 0], ["O", "36f", 0.0281, 0.1894, 0.3892]], "relaxed_in": "r²SCAN", "starting_structure": "a guess, made by putting other elements into a known structure and scaling its cell"}, "values": {"band_gap_eV": 4.13, "gap_type": "indirect", "valence_top_at": "zone-boundary point k = (0.5, 0.5, 0)", "conduction_bottom_at": "near k = (0.33, 0, 0.58)", "least_direct_gap_eV": 4.19, "least_direct_gap_at": "zone-boundary point k = (0.5, 0.5, 0)", "band_gap_with_spin_orbit_eV": 4.13}, "ground_state": {"method": "r²SCAN", "program": "dft", "energy_above_hull_meV_per_atom": 37, "band_gap_eV": 2.61, "magnetic_order": "none"}, "notes_on_the_results": {"notes": ["Spin–orbit coupling doesn't change the gap in r²SCAN on this structure, and so is taken not to change HSE06's."], "on_the_method": {"known_error": "In our tests on 13 compounds of Ru, Rh or Os without moments, to which it gave under 2.3 eV, HSE06's gap was always wider than the measured one, by 0.35 eV on average."}}, "run_times": {"this_property": ["HSE06 single point with band energies (22 atoms, 32 k-points, bands at 1 k-point): 42 s on 16 vCPUs (AMD EPYC).", "r²SCAN+SOC single point with band energies (22 atoms, 32 k-points, with a search for the band edges over many further k-points): 19 s on 16 vCPUs (AMD EPYC).", "Together these used 16 vCPU-minutes.", "Of these, the runs added for a study of the band edges with spin–orbit coupling (methods run: r²SCAN+SOC) used 5.1 vCPU-minutes.", "A calculation may also rest on runs that weren't added for it."]}}